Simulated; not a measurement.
{"fragment": "CH3CCH3", "formula": "C3H6", "face": "C49-TiSi₂(021)", "about": "Part of a network of reactions for the thermal atomic layer deposition of TiSi2 on itself. The slab was cut from the crystal at rev-vdW-DF2's lattice (a = 3.537, b = 13.585, c = 3.572 Å), and is 8.6 Å thick, with its lowest 56% of atoms held and Si outermost. In rev-vdW-DF2 it had the lowest surface energy, by only 0.1%, of 34 endings of 9 low-index faces that aren't polar, each in its smallest cell, at chemical potentials midway between those of the film's equilibria with its two neighbouring solids. In rev-vdW-DF2's tests of this slab with Cl, CO and an adatom, a finer k-mesh than the energies' moved an energy of adsorption by up to 0.010 eV (0.7%), a wider cell (where the site was the same) by 0.01 eV (0.8%), and more held layers by 0.04 eV (3.3%), where the percentages are of those energies' mean size. By rev-vdW-DF2's static energies this ending would take up more Si even at the film's Si-poor limit, so a lone fragment here binds to a face that would probably be partly covered. The solid TiSi2 of a cycle's reactions is the usual form, against which this one's static energy is -0.015 eV an atom in rev-vdW-DF2. The film is taken to be this form of the crystal, though it may grow in another, or be amorphous.", "method": "Plane-wave PAW DFT. rev-vdW-DF2 made the structures and vibrations, from starts that learned potentials proposed, and r²SCAN+rVV10, optB88-vdW and RPBE are single points on those structures. optB88-vdW is close kin to rev-vdW-DF2, so their agreement shows little, and RPBE has no dispersion, so it binds large fragments too weakly. A star marks what is adsorbed. Each fragment is alone in its cell on a clean face, where a film that grows is crowded and rough. Energies are electronic, with no zero-point energy unless they say so. The slab is Ti30Si60, with its lowest 50 atoms held, in a cell of 1.36 nm² by 25 Å, with a dipole correction. Its k-mesh is 2×2 shifted for structures and 3×3 for energies, which are extrapolated from a Gaussian smearing of 0.2 eV. Each energy had a search for lower electronic states. rev-vdW-DF2's also tested for a magnet, and the other methods have spin only where it found one. Free molecules and solids were relaxed in rev-vdW-DF2 too, in cells and meshes of their own, and each method has one cutoff for them and the slab. Atoms count as bonded within 1.22 times the sum of their covalent radii plus 0.1 Å, and hollows of different stacking aren't told apart. Wavenumbers are with the slab held still, so by the reduced mass the stretch of a bond to one of its atoms is too low, by up to about half where that atom is much the lighter.", "search": "The learned potential PET-MAD relaxed 112 starts, which were made by docking it at random sites. It then tried 64 changes to the lowest. Another learned potential relaxed 144 more starts. DFT relaxed 2 of the proposed structures.", "known_errors": ["Against 9 binding energies of H, O and small molecules on Ru, Rh and Ir, derived from measurements, the mean absolute error was 0.33 eV (29% of the mean size) in rev-vdW-DF2, 0.49 (43%) in r²SCAN+rVV10, 0.33 (29%) in optB88-vdW and 0.29 (25%) in RPBE. In rev-vdW-DF2, all of them were too strong. RPBE's error is mostly that of NH₃ and two alkanes, which it binds too weakly or not at all. In rev-vdW-DF2, 7 differences between them of over 0.2 eV (0.61 on average) were 25% off, and 100% had the right sign. So rev-vdW-DF2 missed our pass mark (0.2 eV and 25%, with differences under 50% off and 85% right in sign). Trends between faces are barely tested. No measured case had a halogen, a precursor or a large ligand, or was on Mo or a compound.", "A random 75 early fragments were searched again, about three times as hard and from another seed. In rev-vdW-DF2 that found a state over 0.1 eV lower (3% of a mean formation energy) in 6 of them, by at most 0.8 eV. The larger ones among them had had about 50 to 65 starts on PET-MAD, where later ones have 112."], "formation_energy_eV": {"reaction": "3 CH4(g) → CH3CCH3* + 3 H2(g)", "rev-vdW-DF2": 2.11, "r²SCAN+rVV10": 2.36, "optB88-vdW": 2.08, "RPBE": 3.2, "range": "1.12 eV, 46% of their mean size (0.28 eV without RPBE)", "signs": "agree"}, "in_rev-vdW-DF2": {"bonded": "C to 1 Si and 1 Ti", "bonds_to_the_slab_Å": {"C5–Si(s)": [1.88], "C5–Ti(s)": [2.31]}, "own_bonds_Å": {"C1–H2": 1.11, "C1–H3": 1.1, "C1–H4": 1.1, "C1–C5": 1.53, "C5–C6": 1.53, "C6–H7": 1.11, "C6–H8": 1.1, "C6–H9": 1.1}, "bader_charge_e": -1.01, "bader_charges_e": {"C1": 0.02, "H2": -0.01, "H3": -0.02, "H4": -0.01, "C5": -0.97, "C6": 0.02, "H7": -0.01, "H8": -0.01, "H9": -0.02}, "work_function_eV": {"clean": 4.95, "with_it": 4.79}, "d_band_centre_of_the_bonded_atoms_when_clean_eV": 1.01, "largest_move_of_a_slab_atom_Å": 0.17, "wavenumbers_cm-1": "127 141 143 244 247 257 294 361 489 882 926 961 1003 1060 1120 1334 1354 1401 1411 1422 1428 2875 2877 2931 2932 2977 2983", "poses_and_their_eV_above_it_on_the_structures_mesh": [["C to 1 Si and 1 Ti", 0.0], ["C to 1 Ti (×2); H to 1 Ti (×2); C to 1 Si and 2 Ti", 0.29]], "structure_Å": "C1 0.00 0.00 1.94; H2 -0.53 -0.62 2.69; H3 -0.76 0.59 1.40; H4 0.64 0.71 2.49; C5 0.87 -0.87 1.03; C6 1.86 -1.61 1.94; H7 1.32 -2.22 2.69; H8 2.47 -0.88 2.49; H9 2.54 -2.28 1.41; Ti(s) 1.74 0.13 -0.86; Si(s) -0.01 -1.89 -0.27"}, "run_times": ["a search for a fragment's poses with the learned potential PET-MAD (99 atoms): 353 s on 16 vCPUs (Intel Xeon).", "relaxations with a learned potential, and not DFT (99 atoms): 22 s on one shared H100.", "rev-vdW-DF2 relaxation of a slab, 3 runs (90 to 99 atoms): 52 to 107 s each on 16 vCPUs (AMD EPYC, Intel Xeon).", "rev-vdW-DF2 single point on a slab, with a search for lower electronic states, 3 runs (90 to 99 atoms): 31 to 283 s each on 16 vCPUs (AMD EPYC, Intel Xeon).", "r²SCAN+rVV10 single point on a slab, with a search for lower electronic states, 2 runs (90 to 99 atoms): 119 to 219 s each on 16 vCPUs (AMD EPYC, Intel Xeon).", "optB88-vdW single point on a slab, with a search for lower electronic states, 2 runs (90 to 99 atoms): 33 to 52 s each on 16 vCPUs (AMD EPYC).", "RPBE single point on a slab, with a search for lower electronic states, 2 runs (90 to 99 atoms): 44 s each on 16 vCPUs (AMD EPYC).", "rev-vdW-DF2 force constants of an adsorbate by finite differences in the DFT code, 2 runs (99 atoms): 358 to 937 s each on 16 vCPUs (AMD EPYC, Intel Xeon)."]}